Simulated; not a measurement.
{"formula": "WSe2", "space_group": "P6_3/mmc", "property": "point defect", "of": {"defect": "Ga on W's site"}, "method": {"name": "r²SCAN+rVV10 supercell at one k-point, searched from several starting structures in PBEsol, corrected for its size, and set against HSE06's band edges, with the energies of the states that are stable or nearly so from a larger supercell of 114 atoms", "program": "VASP 6.6.1, with our DFT code for the band edges and the permittivity, and pydefect 0.10.1 for the correction", "known_error": "This sort of defect wasn't checked systematically, but donors' levels deeper than 0.1 eV were 0.4 eV from measured ones on average, and anion vacancies' 0.6 eV; formation energies were 0.5 eV off for Schottky and Frenkel pairs, nearly all in halides, and a like calculation of neutral oxygen vacancies was 0.8 eV off; those tests had no larger supercell."}, "notes": ["Charges from +1 to −1 were calculated, in a supercell of 54 atoms whose images lie 9.9 Å apart. There, at one mean-value k-point, away from Γ, VASP relaxed twelve defect structures with PBEsol, and then, with r²SCAN+rVV10, the best at each charge that the defect held. A relaxation stops, often at its first step in the second functional, once it is predicted to gain under 4 meV more in the first or 8 meV in the second, and that gain is counted. One that runs out of steps may have up to 50 meV left. The size correction (after Kumagai and Oba) uses a static permittivity of 6.4 to 14.6 by axis.", "The remaining notes are on the crystal's structure and ground state.", "The gap in r²SCAN+rVV10 is typically 20 to 30% too narrow, by our tests."], "caution": "Some of these results are doubtful; see the notes after them.", "structure": {"cell": {"a": 3.3, "c": 13.149}, "sites": [["W", "2c", "1/3", "2/3", 0.25], ["Se", "4f", "1/3", "2/3", 0.6233]], "relaxed_in": "r²SCAN+rVV10", "starting_structure": "a measured one from the Crystallography Open Database"}, "values": {"host_band_gap_eV": 1.5, "stable_charges": [0, -1], "further_charges_may_be_stable": true, "transition_levels": [{"charges": "0/-1", "above_valence_band_eV": 0.57, "below_conduction_band_eV": 0.93}], "formation_energy_with_fermi_level_at_valence_band_top_eV": {"+1": 3.75, "0": 3.53, "-1": 4.09}, "formation_energy_with_fermi_level_in_mid_gap_eV": null, "growth_for_these_energies": {"favours_the_defect": "most", "chemical_potentials_from_elements_at_0_K_eV": {"Ga": -1.74, "W": -1.84}, "in_equilibrium_with": ["elemental Se", "solid Ga₂Se₃ from the Materials Project"]}, "unpaired_electrons": {"0": 1, "-1": null}, "capture_of_a_carrier": {"charge_before": 0, "captures": "electron", "zero_phonon_line_eV": 0.93, "relaxation_energy_eV": 0.08, "mean_phonon_energy_meV": 19, "huang_rhys_factor": 4.4, "classical_barrier_to_nonradiative_capture_eV": 2.17, "emission_peak_if_radiative_eV": 0.85, "emission_width_at_300_K_eV": 0.16}}, "ground_state": {"method": "r²SCAN+rVV10", "program": "our DFT code", "energy_above_hull_meV_per_atom": 0, "magnetic_order": "none"}, "notes_on_the_results": {"notes": ["Aligned by the mean electrostatic potential, HSE06's valence-band top lies 0.18 eV below r²SCAN+rVV10's, and its conduction-band bottom 0.20 eV above r²SCAN+rVV10's, whose gap is 1.12 eV with the supercell's settings. These values leave out spin–orbit coupling, which narrows the ground state's gap by 0.08 eV. Unless it is said below, a deep level stays put while those edges move, so its depth changes by that edge's shift.", "With r²SCAN+rVV10, VASP also relaxed the states that are stable or nearly so in a larger supercell, of 114 atoms whose images lie 14.4 Å apart, and corrected them likewise. That changed their energies by +0.36 eV at +1, +0.11 eV at 0 and +0.10 eV at −1. The results include those changes, while the structures, the relaxation that follows a capture and any other state's energy are the first cell's. Counting from the valence-band top, the first cell alone gave (+1/0) at 0.03 eV; (0/−1) at 0.57 eV. A still larger cell might move the formation energy by up to as much again, either way.", "No positive state was found to be stable in the gap (though the crossing (+1/0) lies only 0.22 eV inside the valence band).", "At a charge of −1, with two unpaired electrons and 76% of the atoms' spin on five W, it has 6 Se at 2.55 to 2.58 Å, where W had 6 Se at 2.53 Å. At a charge of 0, with one unpaired electron and 62% of the atoms' spin on two W, it has 6 Se at 2.55 to 2.62 Å, where W had 6 Se at 2.53 Å.", "At a charge of 0 the defect can capture an electron from the conduction-band bottom, which frees 0.93 eV. The atoms then move, by 1.6 amu^½ Å in mass-weighted distance, and give 0.08 eV to phonons, so the emission peaks at 0.85 eV. By the forces that set off that motion, the phonons' mean energy is 19 meV, and so the Huang–Rhys factor is 4.4. That makes the band 0.09 eV wide at half its height in the cold, and 0.16 eV at 300 K. The two states' parabolas cross 2.2 eV up, which is the classical barrier to capture without light. Any error in HSE06's gap passes into these energies. Stiff modes rule the phonons' mean energy, so the Huang–Rhys factor is a lower bound. In our tests in GaN, this method's emission peaks were 0.15 to 0.9 eV too low.", "The spin isn't settled, since in the first supercell, with no unpaired electrons the charge of −1 lies only about 0.06 eV higher than with two.", "These numbers aren't settled, and are only for information. In mid-gap the formation energy came out at 3.34 eV.", "No charge more negative than −1 was calculated, though it may reach one, so a level may be missing, and the formation energy too high. This Ga has three valence electrons fewer than the W that it replaces, so the defect could take electrons as far as a charge of −3, and may well have further acceptor levels. Each charge's spin was chosen at a k-point that splits degenerate levels, and in PBEsol unless another came close there, so a higher one may be the true one. Only the nearest neighbours are listed, so longer bonds may be left out.", "The functionals r²SCAN+rVV10, HSE06 and DD-RSH-CAM agree that this defect can turn negative (an acceptor level), and that it is stable at a charge of 0 and −1. A level counts here however deep it is, and needn't dope the crystal. Further charges may be stable in each. The one level that can be compared is (0/−1): r²SCAN+rVV10, HSE06 and DD-RSH-CAM put it 38%, 39% and 39% of the way up their gaps, and differ by 1% of the gap. These results aren't independent: each hybrid starts from r²SCAN+rVV10's structures and spins and tries no other charge, and r²SCAN+rVV10 takes HSE06's band edges.", "Across a series of dopants on W's site in this crystal, r²SCAN+rVV10, HSE06 and DD-RSH-CAM mostly agree on the trend of the levels that all three give as values. Among 15 dopants, 109 pairs of those levels have the same charges and lie at least 5% of the gap apart in some functional, and all three put 108 of these pairs in the same order. That leaves out any level that one of them doesn't settle, on which they may agree less. On whether a dopant can turn positive, negative, both or neither anywhere in the gap, they agree for 13 of the 15 whose stable charges all three give."]}, "run_times": {"this_property": ["Our DFT code, r²SCAN single point, 2 runs (6 atoms): 4 s (363 k-points) and 6 s (98 k-points) on 4 vCPUs.", "Our DFT code, r²SCAN single point with band energies, 3 runs (6 atoms): from 4 s (98 k-points, bands at 27 k-points) to 15 s (243 k-points, bands at 4 k-points) on 4 vCPUs, summing to 28 s.", "Our DFT code, HSE06 single point with band energies (6 atoms, 128 k-points, bands at 3 k-points): 21 s on 16 vCPUs (AMD EPYC).", "Our DFT code, r²SCAN DFPT Γ-point phonons, permittivity and Born charges with their ground state (6 atoms, 128 k-points, further k-points of its own for the field's response): 44 s on 4 vCPUs (AMD EPYC 9R45).", "pydefect, finite-size charge corrections, 16 runs: 2 to 3 s each on 4 vCPUs (AMD EPYC), summing to 33 s.", "Its runs, timed or not, include those on the perfect crystal, and any on an element, but not those behind its hull of competing phases."]}}